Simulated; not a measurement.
{"formula": "Ca2MnNbO6", "space_group": "P2_1/m", "property": "electric field gradients and quadrupole couplings", "method": {"name": "r²SCAN+U (U = 1.7 eV on Mn)", "program": "dft", "known_error": "In our tests on 74 crystals, none a known magnet or with a U, 83 quadrupole couplings lay typically 10% from the measured ones, but small ones can be far off, and in four salts with nearly degenerate d orbitals Fe's Mössbauer splittings were mostly 1.6 to 3 times too large."}, "notes": ["The gradients are for atoms at rest. Vzz is the tensor's principal value of largest size. A coupling is the size of eQVzz/h, for the isotope's tabulated quadrupole moment Q (Stone, IAEA, INDC(NDS)-0833, 2021). A site's number counts its element's sites in the structure's order.", "The gradients are those of the magnetic state, whose order, uneven filling of the orbitals or slight distortion can give a site a gradient or an asymmetry that the structure's symmetry forbids. Where it makes a site's atoms differ, the largest is given. An NQR line leaves out the hyperfine field of that order, which would split it.", "The remaining notes are on the crystal's structure and ground state.", "In our tests on oxides, the gap in r²SCAN with a U missed measured ones by 0.5 eV on average, and was about as often too wide as too narrow.", "r²SCAN+U can choose the wrong magnetic order, or give one to a crystal that really has none."], "caution": "Some of these results are doubtful; see the notes after them.", "values": {"sites": {"Ca1": {"Vzz_1e21_V_per_m2": -2.75, "asymmetry": 0.24, "isotope": "43Ca", "quadrupole_coupling_size_MHz": 2.72, "highest_NQR_line_MHz": 0.579}, "Ca2": {"Vzz_1e21_V_per_m2": -2.19, "asymmetry": 0.1, "isotope": "43Ca", "quadrupole_coupling_size_MHz": 2.17, "highest_NQR_line_MHz": 0.464}, "Mn": {"Vzz_1e21_V_per_m2": -3.2, "asymmetry": 0.42, "isotope": "55Mn", "quadrupole_coupling_size_MHz": 25.6, "highest_NQR_line_MHz": 7.42}, "Nb": {"Vzz_1e21_V_per_m2": -8.82, "asymmetry": 0.37, "Vzz_axis": "towards a neighbouring O", "isotope": "93Nb", "quadrupole_coupling_size_MHz": 68.3, "highest_NQR_line_MHz": 11.3}, "O1": {"Vzz_1e21_V_per_m2": -1.12, "asymmetry": 0.93, "isotope": "17O", "quadrupole_coupling_size_MHz": 0.696, "highest_NQR_line_MHz": 0.186}, "O2": {"Vzz_1e21_V_per_m2": 8.64, "asymmetry": 0.41, "isotope": "17O", "quadrupole_coupling_size_MHz": 5.35, "highest_NQR_line_MHz": 1.56}, "O3": {"Vzz_1e21_V_per_m2": -1.82, "asymmetry": 0.61, "isotope": "17O", "quadrupole_coupling_size_MHz": 1.12, "highest_NQR_line_MHz": 0.317}, "O4": {"Vzz_1e21_V_per_m2": 4.42, "asymmetry": 0.24, "isotope": "17O", "quadrupole_coupling_size_MHz": 2.74, "highest_NQR_line_MHz": 0.811}}}, "structure": {"cell": {"a": 5.452, "b": 7.629, "c": 5.677, "beta": 93.92}, "sites": [["Ca", "2e", 0.0063, 0.25, 0.4319], ["Ca", "2e", 0.4829, 0.25, 0.9514], ["Mn", "2a", 0, 0, 0], ["Nb", "2d", 0.5, 0, 0.5], ["O", "2e", 0.5985, 0.25, 0.5295], ["O", "2e", 0.908, 0.25, 0.0244], ["O", "4f", 0.2188, 0.0477, 0.6853], ["O", "4f", 0.2959, 0.0479, 0.2015]], "relaxed_in": "r²SCAN+U (U = 1.7 eV on Mn)", "starting_structure": "a calculated one from the Open Quantum Materials Database"}, "ground_state": {"method": "r²SCAN+U", "program": "dft", "energy_above_hull_meV_per_atom": 14, "magnetic_order": "antiferromagnetic"}, "notes_on_the_results": {"notes": ["By Löwdin's projections, Nb's d orbitals hold 3.10 electrons, and dxy + dx²−y² − (dxz + dyz)/2 − dz² is −0.09, with z along the axis of Vzz. These counts move charge from anions to cations, so they compare only between sites with like neighbours, and to about 0.03 electron. A positive imbalance makes Vzz more positive, but uneven p orbitals, which aren't counted, often outweigh it.", "Where the asymmetry is near 1, Vzz's sign and axis say little.", "The remaining notes are on the crystal's structure and ground state.", "The electrons with a U may settle in several states, and this is the lowest that a search found in this cell."]}, "run_times": {"this_property": ["r²SCAN+U single point with electric field gradients (40 atoms, 84 k-points, spin-polarised): 49 s on 16 vCPUs (AMD EPYC).", "r²SCAN+U single point (40 atoms, 84 k-points, spin-polarised): 69 s on 16 vCPUs (AMD EPYC).", "Together these used 31 vCPU-minutes."]}}